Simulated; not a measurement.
{"subject": "Diffusion of one Ti adatom on graphene", "series": ["Adatoms on graphene, in which the adatom changes", "Ti adatoms on free-standing monolayers, in which the monolayer changes"], "substrate": "The cell has C₅₀ and one adatom, in 12.27 × 12.27 Å at 60°, and is 15.5 Å high. The sheet is free-standing, with no atom held, and its unstrained r²SCAN+rVV10 lattice constant is 2.455 Å. The clean slab was relaxed in each semilocal method, also from one random shake, which found nothing lower by over 0.02 eV.", "method": {"r²SCAN+rVV10": "Plane-wave PAW in the DFT code, with a cutoff of 450 eV (the middle of a smooth one), 4 × 4 k-points centred on Γ, Gaussian smearing of 0.05 eV extrapolated to zero, and a dipole correction. Spin is collinear, with a free moment. Each site and saddle is converged to 0.03 eV/Å on DFT's own forces, and each saddle's DFT curvature along its path is negative or nearly zero, unless a doubt says otherwise. Forces had an SCF tolerance of 1e-6 eV an atom, which is looser than the default. Each energy had the default, and the program's search for lower electronic states.", "rev-vdW-DF2": "Converged in the same way at its own lattice constant (+0.4%), with a cutoff of 420 eV. Its points began at r²SCAN+rVV10's, and it had no search of its own for other sites or paths.", "PBEsol": "Converged in the same way at its own lattice constant (+0.2%), with a cutoff of 420 eV. Its points began at r²SCAN+rVV10's, and it had no search of its own for other sites or paths.", "search": "The learned potential PET-MAD-S v1.6.0 and then PET-OMat-S v1.0.0, corrected to this case's 18 r²SCAN+rVV10 points, proposed the structures. From 4 unlike places it found 1 site and traced 1 path between sites. Exchange with the surface's atoms isn't covered. Every energy here is DFT's, but which sites a saddle joins, and the stability of each point in other directions, rest on that corrected potential.", "left_out": "The energies have no zero-point or thermal part, and no spin–orbit coupling. The cell is neutral, and the surface has no defects but those named."}, "known_errors": ["Against 87 measured barriers on flat faces, mostly of metals, r²SCAN+rVV10's median error is 26% (0.08 eV), more often too high than too low, which misses our mark of 20%. Between cases that share an adatom or a substrate and differ by over 0.1 eV, it has the right order in 169 of 186 pairs, with a mean error of 47% of the mean difference. The measurements have errors too, and those of different laboratories sometimes differ severalfold. Only 9 of them aren't on metals (Ge(001), Si(001), TiO2(110), graphene), and there the median error is 31% (0.09 eV), or 26% in PBEsol.", "Against 26 measured adsorption energies of metal atoms, nearly all on metals, r²SCAN+rVV10's median error is 26% (0.53 eV; always guessing the measured median gives 15%), and it binds too strongly in 21. That misses our mark of 10%.", "A harder search from other starts, begun on another potential, was made for 10 random cases of this sort. It changed 1 of 8 barriers by over 0.03 eV (+0.03 eV), and 1 more had a value in only one of the searches. Rearranged structures are only met by chance, and it met one over 0.1 eV below the usual search's lowest in none of those cases. In one its lowest site was 0.4 eV (15%) higher.", "In 5 random cases on sheets, a wider cell changed barriers by a mean of 0.01 eV (2% of their mean size) and at most 0.02 eV, and adsorption energies by a mean of 0.03 eV (1% of their mean size) and at most 0.08 eV. In 1 case the larger cell gave no barrier."], "meanings": "An adsorption energy is from the clean slab and the free atom, and is negative where the atom binds. A barrier for hopping is the highest saddle on the lowest route that was found from the adatom's lowest site to a copy of it, less that site's energy. A structure counts as rearranged, and not as a site, if an atom of the slab has left its place, or if the adatom lies over 2 Å below where it would touch the slab from above (by covalent radii).", "energies_eV": {"barrier for hopping, in the easiest direction": {"r²SCAN+rVV10": 0.328}, "adsorption energy": {"r²SCAN+rVV10": -1.473}}, "agreement_between_methods": ["The barrier for hopping spans 0.303 eV among these 3 methods, or 63% of their mean size.", "The adsorption energy spans 0.628 eV among these 3 methods, or 35% of their mean size.", "They agree on the sign of each energy that more than one of them gives."], "rates_per_second": {"about": "At 25, 100, 250 and 400 °C, for crossing one copy of that saddle from the site that its barrier counts from, by transition-state theory with no tunnelling or recrossing. Every method takes r²SCAN+rVV10's prefactors, which treat the adatom alone, on a held slab, as a quantum harmonic oscillator. The prefactors haven't been checked against measurements, and an error of 0.1 eV in a barrier changes a rate 49-fold at 25 °C and 5.6-fold at 400 °C.", "hopping, in the easiest direction": {"prefactor": "1.4e13, 1.4e13, 1.4e13, 1.4e13 (from vibrations of 3.9, 3.9 and 6.7 THz at the site, and 1.3 and 6.1 THz across the saddle)", "r²SCAN+rVV10": "4.0e7, 5.1e8, 9.4e9, 4.7e10", "rev-vdW-DF2": "8.8e4, 3.9e6, 2.9e8, 3.2e9", "PBEsol": "3.0e2, 4.1e4, 1.1e7, 2.6e8", "fastest_over_slowest": "1.3e5, 1.2e4, 8.3e2, 1.9e2"}}, "routes_in_r²SCAN+rVV10": {"barrier for hopping, in the easiest direction": "Routes of this height span the whole plane. On the corrected potential one of them has 1 move, of 2.5 Å, and advances by (-2.5, 0.0) Å."}, "sites_and_saddles_in_r²SCAN+rVV10": {"lowest site": {"place": "a hexagon's centre", "nearest_neighbours_A": "6 C at 2.36", "height_over_the_clean_slab's_outermost_atom_A": 1.87, "most_displaced_atom_of_the_slab": "C, by 0.02 Å", "adatom's_Bader_charge_e": 0.82, "adatom's_Hirshfeld_moment_muB": 2.63, "cell's_moment_muB": 3.25, "change_in_the_work_function_eV": -0.73, "atoms_around_the_adatom_A": "Ti 0.00 0.00 0.00; C -1.23 -0.71 -1.88; C -1.23 0.72 -1.88; C 0.00 -1.42 -1.88; C 0.00 1.43 -1.88; C 1.24 -0.71 -1.88; C 1.24 0.72 -1.88; C -2.47 -1.42 -1.88; C 0.00 -2.85 -1.88; C -2.46 1.43 -1.87; C 2.47 -1.42 -1.87; C 0.00 2.85 -1.87; C 2.47 1.43 -1.87; C -2.46 -2.83 -1.88; C -1.23 -3.54 -1.88; C -3.68 -0.71 -1.88; C -3.68 0.71 -1.87; C 1.23 -3.54 -1.88; C 2.46 -2.83 -1.87; C -2.46 2.84 -1.87; C 3.69 -0.71 -1.87; C -1.23 3.55 -1.87; C 3.69 0.71 -1.87; C 1.23 3.55 -1.87; C 2.46 2.84 -1.87"}, "saddle of the hop": {"energy_over_the_lowest_site_eV": 0.328, "place": "0.3 Å from the site above C", "nearest_neighbours_A": "1 C at 2.24, 1 C at 2.43, 2 C at 2.67", "height_over_the_clean_slab's_outermost_atom_A": 2.09, "most_displaced_atom_of_the_slab": "C, by 0.12 Å", "adatom's_Bader_charge_e": 0.68, "adatom's_Hirshfeld_moment_muB": 2.88, "cell's_moment_muB": 3.25, "change_in_the_work_function_eV": -0.83, "adatom's_rough_share_of_the_motion_along_the_path": 0.97, "atoms_around_the_adatom_A": "Ti 0.00 0.00 0.00; C -0.28 -0.16 -2.21; C 0.96 0.55 -2.17; C -1.51 0.55 -2.13; C -0.27 -1.59 -2.13; C 0.96 1.97 -2.12; C 2.19 -0.16 -2.12; C -1.50 1.97 -2.11; C 0.96 -2.29 -2.11; C -0.27 2.68 -2.11; C 2.19 -1.58 -2.12; C -2.74 -0.16 -2.10; C -1.51 -2.29 -2.10; C -2.73 -1.58 -2.11; C 2.18 2.68 -2.09; C 3.41 0.55 -2.09"}}, "clean_surface": {"work_function_eV": {"r²SCAN+rVV10": 4.27, "rev-vdW-DF2": 4.4, "PBEsol": 4.31}}, "free_atom": {"moment_muB": {"r²SCAN+rVV10": 4.0, "rev-vdW-DF2": 3.5, "PBEsol": 4.0}, "note": "Each is that method's lowest state, while the real atom has 2 unpaired electrons (by ASE's table)."}, "run_times": ["r²SCAN+rVV10 scan of a sheet's lattice constant in the DFT code (2 atoms): 6 s on 8 vCPUs (AMD EPYC).", "r²SCAN+rVV10 relaxation of a clean slab (50 atoms): 67 s on 16 vCPUs (AMD EPYC).", "search for sites and paths on the learned potential PET-MAD-S v1.6.0 (51 atoms): 39 s on 8 vCPUs (Intel Xeon).", "r²SCAN+rVV10 single points that steer the search in the DFT code, 4 runs (51 atoms): 141 to 277 s each on 16 vCPUs (Intel Xeon, Intel Xeon 6975P-C).", "search for sites and paths on the learned potential PET-OMat-S v1.0.0, corrected to the DFT points so far, 3 runs (51 atoms): 61 to 190 s each on 8 vCPUs (AMD EPYC, Intel Xeon).", "r²SCAN+rVV10 points that settle a minimum, and its search for lower states, in the DFT code (51 atoms): 226 s on 16 vCPUs (AMD EPYC).", "r²SCAN+rVV10 points that settle a saddle, and its search for lower states, in the DFT code (51 atoms): 1,849 s on 16 vCPUs (Intel Xeon).", "r²SCAN+rVV10 single point of a clean slab, with the search for lower states, in the DFT code (50 atoms): 53 s on 16 vCPUs (AMD EPYC).", "r²SCAN+rVV10 states of a free atom in the DFT code (1 atoms): 146 s on 8 vCPUs (AMD EPYC).", "r²SCAN+rVV10 single points for the adatom's vibrations in the DFT code, 2 runs (51 atoms): 227 to 598 s each on 16 vCPUs (Intel Xeon).", "rev-vdW-DF2 scan of a sheet's lattice constant in the DFT code (2 atoms): 8 s on 8 vCPUs (AMD EPYC).", "rev-vdW-DF2 relaxation of a clean slab, 2 runs (50 atoms): 6 to 47 s each on 16 vCPUs (AMD EPYC).", "rev-vdW-DF2 single point of a clean slab, with the search for lower states, in the DFT code (50 atoms): 43 s on 16 vCPUs (AMD EPYC).", "rev-vdW-DF2 states of a free atom in the DFT code (1 atoms): 72 s on 8 vCPUs (AMD EPYC).", "rev-vdW-DF2 points that settle a minimum, and its search for lower states, in the DFT code (51 atoms): 162 s on 16 vCPUs (Intel Xeon).", "rev-vdW-DF2 points that settle a saddle, and its search for lower states, in the DFT code (51 atoms): 572 s on 16 vCPUs (Intel Xeon).", "PBEsol scan of a sheet's lattice constant in the DFT code (2 atoms): 5 s on 8 vCPUs (AMD EPYC).", "PBEsol relaxation of a clean slab, 2 runs (50 atoms): 5 to 38 s each on 16 vCPUs (AMD EPYC).", "PBEsol single point of a clean slab, with the search for lower states, in the DFT code (50 atoms): 46 s on 16 vCPUs (AMD EPYC).", "PBEsol states of a free atom in the DFT code (1 atoms): 24 s on 8 vCPUs (AMD EPYC).", "PBEsol points that settle a minimum, and its search for lower states, in the DFT code (51 atoms): 144 s on 16 vCPUs (Intel Xeon).", "PBEsol points that settle a saddle, and its search for lower states, in the DFT code (51 atoms): 1,164 s on 16 vCPUs (Intel Xeon)."]}